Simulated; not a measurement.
{"formula": "Fe2MnSb", "space_group": "Fm-3m", "property": "orbital make-up of the electronic states", "method": {"name": "r²SCAN, with Löwdin's projections of the states", "program": "our DFT code", "known_error": "In our tests on 61 crystals, our DFT code and VASP agreed within 0.05 eV on a centre and 1 point on a share nine times in ten, but another choice of orbitals often changes a share by 10 to 60% of itself, and typically moves a centre by 0.1 eV, or by 0.3 for an early metal's d and 0.7 for a metal's p."}, "notes": ["Our DFT code projects the states on free atoms' orbitals, made orthogonal by Löwdin's method, and our own script averages over energy, so counts and shares are approximate.", "A shell's centre is the mean energy of the middle 80% of its filled states, over all its element's atoms, and its marks are the means around their 10% and 90% points. Its count includes its share of the bonds, so a formally empty shell has one too.", "Energies are from the Fermi level, and states are counted down to −12 eV, or −17 for Sb 5s and Sb 5p. A shell may have gaps between its marks, so its centre is a mean and needn't be a level. Weight in a distant band can pull a mark far out, and the centre too.", "Densities of states are of both spins, and are converged to about 5%, except beside narrow peaks and in dips. Those at the Fermi level are averaged over about 0.1 eV, so beside a steep edge they take in its tail.", "The rest of the states lies in shells that aren't named, such as most elements' outer s, or in no orbital, as between the atoms. Most metals' empty p shells aren't projected on, so their neighbours' counts and shares take in part of that weight.", "These states are calculated without spin–orbit coupling, which would split Sb 5p.", "The remaining notes are on the crystal's structure and ground state.", "r²SCAN puts the magnetic metals Cr, Fe and Co too low in energy beside many of their compounds, so one that has been made can seem unstable, most of all where that element is among its competing phases.", "A non-collinear magnetic order, of which none was calculated, may be lower.", "r²SCAN can give a metal moments that are too large, or that the real one lacks, and can choose the wrong order."], "caution": "The crystal's structure or ground state is in some doubt; see the notes after the results.", "values": {"filled_shells": {"Fe 3d": {"electrons_per_atom": 7.0, "centre_eV": -2.28, "lower_mark_eV": -4.4, "upper_mark_eV": -0.6}, "Mn 3d": {"electrons_per_atom": 5.8, "centre_eV": -2.65, "lower_mark_eV": -4.6, "upper_mark_eV": -1.0}, "Sb 5s": {"electrons_per_atom": 1.5, "centre_eV": -11.24, "lower_mark_eV": -12.2, "upper_mark_eV": -7.2}, "Sb 5p": {"electrons_per_atom": 3.8, "centre_eV": -5.08, "lower_mark_eV": -7.1, "upper_mark_eV": -1.9}}, "states_at_the_fermi_level_per_eV_per_atom": 0.67, "mean_states_per_eV_per_atom_in_ranges_from_the_fermi_level": {"−1.5 to 0 eV": 1.1, "−0.3 to 0 eV": 1.01, "0 to 0.3 eV": 0.64, "0 to 1.5 eV": 0.61}, "shares_at_the_fermi_level_percent": {"Fe 3d": 71, "Mn 3d": 12, "Sb 5p": 5, "the rest": 11}, "states_at_the_fermi_level_per_eV_per_atom_of_its_element": {"Fe 3d": 0.96, "Mn 3d": 0.33, "Sb 5s": 0.011, "Sb 5p": 0.14}}, "structure": {"cell": {"a": 6.064}, "sites": [["Fe", "8c", 0.25, 0.25, 0.25], ["Mn", "4a", 0, 0, 0], ["Sb", "4b", 0.5, 0.5, 0.5]], "relaxed_in": "r²SCAN", "starting_structure": "a calculated one from the Alexandria database"}, "ground_state": {"method": "r²SCAN", "program": "our DFT code", "energy_above_hull_meV_per_atom": 282, "magnetic_order": "antiferromagnetic"}, "notes_on_the_results": {"notes": ["Within 1.5 eV of the Fermi level the density of states, per eV and atom and averaged over about 0.1 eV, is highest (2.03) at −1.30 eV. It stays above half of that from −2.63 to −0.98 eV, which reaches beyond those 1.5 eV. Within 1.5 eV of the Fermi level it is lowest (0.36) at +0.70 eV.", "The remaining notes are on the crystal's structure and ground state.", "In its magnetic order, a distortion strains the crystal by up to 1.3% and shifts atoms by up to 0.07 Å, which is averaged out in the structure that is given."]}, "run_times": {"this_property": ["Our DFT code, r²SCAN single point with density of states (8 atoms, 384 k-points, 2,475-point k-mesh for the density of states, spin-polarised): 41 s on 16 vCPUs (AMD EPYC)."]}}